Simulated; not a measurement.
{"film": "hydrogenated amorphous silicon carbonitride (SiCN:H) with 21% H", "guest": "Rb", "charge": "+1", "method": "Plane-wave PAW DFT in our DFT code, at Γ, in fixed periodic cells with one added atom of the guest. Many starts were proposed by a learned potential, and r²SCAN found every structure here, with a cutoff of 330 eV, coarse grids and a held total spin. Energies are single points at those structures, with a free spin and the program's search for lower electronic states, in r²SCAN, r²SCAN+rVV10 and PBEsol at 570 eV, and in HSE06 and DD-PBE0 at 510 eV. (The cutoffs are smooth, and the program's warnings quote their upper ends, 10% higher.) Another method may prefer another site, spin or path than r²SCAN's. DD-PBE0 is PBE0 with 1/ε∞ of exact exchange, here 0.23. A full shell with a wide gap was tested for a magnetic state only in r²SCAN. There is no spin–orbit coupling, and no thermal or zero-point term. A cell's highest filled and lowest empty Kohn–Sham levels are given where they lie at the guest, shifted for its images, which can put them outside the gap.", "cells": "The film is modelled by 5 periodic cells, with no surface, which were chosen from 12 for a low energy and a wide gap. Each was built from chosen groups, with no dangling bond, by Wooten, Winer and Weaire's bond switching on our own rough springs, at a chosen 2.35 g/cm³, so its chemistry is assumed, and a deposited film has more defects. The learned potential PET-MAD-S 1.6 then relaxed each, with or without a brief anneal, and kept whichever of 60 or more local disturbances lowered it, and r²SCAN+rVV10 relaxed it to zero stress. This record uses 2 of them. Once relaxed, the first has one twofold N.", "check_against_measurements": "This film and charge haven't been checked. In the method's main check, which it missed, singly charged ions' barriers in SiO₂ and As₂Se₃ were about a quarter too low. Six looser comparisons were from 56% too low to 31% too high, and four disputed or doubtful measurements were missed by factors of 2 to 9.", "known_errors": "Cells' barriers scatter by a median 21% of their mean. A missed chain leaves a barrier too high, and a missed site too low. Searched twice as hard from another seed, 11 barriers under 2.8 eV moved by a mean of 7% (37% at worst). Higher ones are usually too high: 11 moved by a mean of 12% (39% at worst), mostly downwards. The RPA, at r²SCAN's structures, differed from 113 full shells' barriers by a mean of 4%, and VASP's r²SCAN from 14 barriers by 1%. In cells four times as large, 9 barriers at charge +1 moved by a mean of 1.4%, and 3 other saddles weren't found again. Real films have rarer and deeper traps, and other defects, than a few small cells do.", "film_alone": {"atoms_in_a_cell": {"Si": 46, "N": 32, "C": 26, "H": 28}, "density_g_per_cm3": 2.51, "r²SCAN_permittivity_at_Γ_as_a_median_of_three_cells": {"static": 7.48, "optical": 4.29}, "gap_at_Γ_eV": {"r²SCAN": 3.16, "r²SCAN+rVV10": 3.14, "PBEsol": 2.68, "HSE06": 3.91, "DD-PBE0": 4.5}, "flaws_summed_over_these_cells": {"N with 2 bonds": 1, "C with 5 bonds": 1, "Si with 5 bonds": 1, "N with 4 bonds": 1}}, "definitions": "A cell's barrier is the highest top on the lowest chain of hops found that takes the guest from its lowest site to a site at least 10 Å away, and counts from the lowest site. The search, in r²SCAN, pulled the guest from the low sites in many directions, ran elastic bands between some of them, converged the saddles that mattered, and relaxed to both sides of each. The other methods were run only at the first site and r²SCAN's one or two highest tops, so they can miss their own highest. It's that atom's own barrier, with no field and no other defect. The charge is the whole cell's, and the barrier has no correction for its images. The film's strain energy is that of its atoms as they stand, with the guest taken away, over the untouched film. Its lasting change compares the last site with the first, each emptied and relaxed. Two of the film's atoms count as bonded up to 0.33 Å over their covalent radii's sum, unless both are Si, Ge, B or P and they share two or more N, O or C neighbours. A bond is listed as broken or made only if their distance also changes by over 0.5 Å, and a metal's contacts with metals, Si or Ge aren't listed.", "this_charge's_mean_energy_over_the_stablest_at_mid-gap_eV": {"r²SCAN": 0.19, "HSE06": 0.0}, "mean_barrier_eV": {"r²SCAN": 4.01, "r²SCAN+rVV10": 4.0, "PBEsol": 3.57, "HSE06": 3.9, "DD-PBE0": 3.9}, "methods_spread_percent_of_r²SCAN's": 11, "methods_agree_on_the_cells'_order": true, "rates": {"about": "log₁₀ of the rate a second of such a move, from each method's mean barrier, with an assumed prefactor of 10¹³ a second, no field, and the film and the charge unchanged. An error of 0.2 eV is 1.5 powers of ten at 400 °C.", "100 °C": {"r²SCAN": -41.2, "r²SCAN+rVV10": -41.0, "PBEsol": -35.2, "HSE06": -39.7, "DD-PBE0": -39.7, "r²SCAN's_slowest_and_fastest_cells": [-53.8, -28.4]}, "400 °C": {"r²SCAN": -17.0, "r²SCAN+rVV10": -16.9, "PBEsol": -13.7, "HSE06": -16.2, "DD-PBE0": -16.2, "r²SCAN's_slowest_and_fastest_cells": [-24.0, -10.0]}}, "by_cell": {"cell 1": {"search": "12 paths that a learned potential proposed, 431 pulls (9 of them drawing together atoms of the film that had lost a bond) and 12 bands met 98 sites and 55 converged saddles, in 17,359 force calls, of which the last 7,227 gained little or nothing.", "barrier_eV": {"r²SCAN": 3.07, "r²SCAN+rVV10": 3.09, "PBEsol": 2.88, "HSE06": 2.99, "DD-PBE0": 2.99}, "r²SCAN": {"lowest_site": {"film's_bonds_changed": {"broken": {"Si–C": 2, "Si–N": 2, "Si–H": 1}, "made": {"Si–N": 3, "Si–C": 1, "Si–H": 1}}, "neighbours_Å": "H 2.49, H 2.61, H 2.73, H 2.76, H 2.76, N 2.89, N 3.02, N 3.35", "guest's_Bader_charge_e": 0.84, "cell's_moment_μB": 0, "film's_strain_energy_eV": -1.35, "atoms_within_3.6_Å_of_the_guest_xyz": "H -0.81 2.22 0.77; H 1.41 -1.34 -1.74; H -0.99 -1.85 1.74; H 0.13 -2.46 -1.23; H -2.11 -1.37 -1.13; N -1.16 1.90 1.68; N 2.06 -1.17 1.65; C 0.61 -1.99 -2.09; N 0.81 1.88 -2.22; H 1.52 -2.03 1.69; C -2.28 -0.94 -2.12; H -2.66 0.06 -1.97; N 2.69 1.94 -0.46; Si -0.71 -1.05 -3.17; Si 1.41 2.94 -1.12"}, "highest_top": {"distance_from_the_lowest_site_Å": 5.7, "film's_bonds_changed_since_then": "none", "neighbours_Å": "H 2.19, H 2.22, H 2.32, H 2.36, N 2.55, N 3.17, N 3.26", "guest's_Bader_charge_e": 0.8, "cell's_moment_μB": 0, "film's_strain_energy_eV": -0.12, "atoms_within_3.6_Å_of_the_guest_xyz": "H 0.27 -0.64 -2.08; H 1.15 -0.51 1.83; H 2.15 -0.85 -0.15; H 0.13 1.15 -2.05; N -2.18 0.13 1.32; C 0.05 0.24 -2.65; H -0.27 -2.16 -1.66; Si 1.08 0.68 2.67; H -2.62 -0.80 1.31; Si -2.78 1.30 0.14; H -0.22 -2.74 1.50; N 0.90 2.29 1.99; N -2.59 1.14 -1.62; C 2.76 -1.75 -0.29; C -1.78 2.83 0.15; C 0.60 -2.80 -1.79; Si -0.25 3.32 1.04; Si -1.78 0.37 -3.01"}, "hops": [{"top_eV": 3.07, "neighbours_at_the_top_Å": "H 2.19, H 2.22, H 2.32, H 2.36, N 2.55, N 3.17, N 3.26", "next_site_eV": 0.77, "neighbours_there_Å": "H 2.44, H 2.48, H 2.72, H 2.79, H 2.94, H 3.02, N 3.02, Si 3.18, C 3.27, N 3.32, C 3.34, Si 3.36", "guest_moves_Å": 8.6, "film's_largest_move_Å": 1.7, "lesser_sites_passed": 1}, {"top_eV": 1.45, "top_is": "the highest point of a pull or a band, as no saddle converged", "neighbours_at_the_top_Å": "H 2.23, H 2.47, H 2.52, H 2.56, N 2.79, C 2.95, Si 3.04, Si 3.24", "next_site_eV": 0.55, "neighbours_there_Å": "H 2.54, H 2.73, H 2.75, H 2.76, N 2.82, H 2.98, N 3.00, N 3.33, C 3.37, Si 3.43", "guest_moves_Å": 0.2, "film's_largest_move_Å": 2.0}, {"top_eV": 1.36, "neighbours_at_the_top_Å": "H 2.35, H 2.42, H 2.43, N 2.75, H 3.02, N 3.09, H 3.10", "next_site_eV": 1.35, "neighbours_there_Å": "H 2.26, H 2.35, H 2.51, H 2.68, N 2.71, H 2.74, H 2.86", "guest_moves_Å": 3.3, "film's_largest_move_Å": 1.6}], "film's_bonds_changed_at_the_end": "none", "lasting_change_in_the_film_eV": 0.0}}, "cell 2": {"search": "5 paths that a learned potential proposed, 416 pulls and 14 bands met 72 sites and 24 converged saddles, in 18,220 force calls, of which the last 9,330 gained little or nothing.", "barrier_eV": {"r²SCAN": 4.95, "r²SCAN+rVV10": 4.91, "PBEsol": 4.26, "HSE06": 4.81, "DD-PBE0": 4.81}, "r²SCAN": {"lowest_site": {"film's_bonds_changed": "none", "neighbours_Å": "H 2.43, H 2.52, H 2.97, N 2.99, N 2.99, N 3.24, N 3.41", "guest's_Bader_charge_e": 0.86, "cell's_moment_μB": 0, "film's_strain_energy_eV": 0.38, "atoms_within_3.6_Å_of_the_guest_xyz": "H 0.16 2.29 0.80; H 1.11 -2.14 -0.75; H -0.99 0.87 2.66; N -2.58 -1.30 0.74; N -1.48 0.26 -2.59; N -2.68 1.78 0.35; H -0.84 -0.28 -3.18; H 3.32 -0.16 -0.36; N -0.51 -2.02 2.70; H 1.13 0.01 -3.25; Si -3.45 0.19 0.37"}, "highest_top": {"distance_from_the_lowest_site_Å": 11.2, "film's_bonds_changed_since_then": "none", "neighbours_Å": "H 2.04, H 2.56, N 2.56, C 2.57, N 2.65, Si 2.75, H 2.78", "guest's_Bader_charge_e": 0.77, "cell's_moment_μB": 0, "film's_strain_energy_eV": 2.8, "atoms_within_3.6_Å_of_the_guest_xyz": "H 1.33 -0.25 1.53; H -2.01 1.14 1.09; N 0.39 0.21 -2.52; C -2.15 0.10 1.41; N 1.93 1.64 -0.80; Si -2.62 -0.82 -0.23; H -0.82 -2.48 -0.94; C 2.41 -0.14 1.45; N -2.15 -0.76 -1.98; Si -0.63 -1.19 -2.74; Si 2.06 0.60 -2.24; Si 2.46 1.67 0.88; C -0.09 -2.59 -1.75; H -1.34 2.72 -1.17; Si 2.98 -1.44 0.14; H -1.36 2.86 1.07; Si -0.51 1.60 -3.05; Si -1.47 -0.01 3.17; C 1.31 2.58 2.06; C -1.89 2.28 -2.01"}, "hops": [{"top_eV": 1.13, "neighbours_at_the_top_Å": "H 2.45, H 2.48, H 2.60, H 2.81, N 3.11, N 3.11", "next_site_eV": 0.49, "neighbours_there_Å": "H 2.43, H 2.49, H 2.74, H 2.82, H 2.94, N 3.12, N 3.35", "guest_moves_Å": 0.7, "film's_largest_move_Å": 1.9, "lesser_sites_passed": 1}, {"top_eV": 2.92, "neighbours_at_the_top_Å": "H 2.33, H 2.35, H 2.44, N 2.69, N 2.74, Si 2.80, N 2.87", "next_site_eV": 0.81, "neighbours_there_Å": "H 2.42, H 2.51, H 2.56, H 2.56, H 2.62, H 2.75, N 2.95, H 2.98, Si 3.16, N 3.17, C 3.23, C 3.34", "guest_moves_Å": 8.3, "film's_largest_move_Å": 0.5, "lesser_sites_passed": 1}, {"top_eV": 4.13, "top_is": "the highest point of a pull or a band, as no saddle converged", "neighbours_at_the_top_Å": "H 2.13, H 2.48, H 2.58, Si 2.71, C 2.74, Si 2.98, N 3.09", "next_site_eV": 1.26, "neighbours_there_Å": "H 2.46, H 2.50, H 2.53, H 2.55, H 2.56, H 2.56, N 2.79, N 3.01, Si 3.04, C 3.13", "guest_moves_Å": 0.3, "film's_largest_move_Å": 1.3}, {"top_eV": 4.07, "neighbours_at_the_top_Å": "H 1.93, N 2.59, Si 2.65, N 2.66, H 2.73, H 2.77, C 3.13", "next_site_eV": 2.29, "neighbours_there_Å": "H 2.41, H 2.46, H 2.67, N 2.69, N 2.73, H 2.76, C 2.90, Si 3.06, N 3.18", "guest_moves_Å": 4.1, "film's_largest_move_Å": 1.7, "lesser_sites_passed": 1}, {"top_eV": 4.95, "neighbours_at_the_top_Å": "H 2.04, H 2.56, N 2.56, C 2.57, N 2.65, Si 2.75, H 2.78", "next_site_eV": 4.16, "neighbours_there_Å": "H 2.37, H 2.38, H 2.40, H 2.48, N 2.61, N 2.72, N 2.83, Si 2.92, C 3.04", "guest_moves_Å": 3.8, "film's_largest_move_Å": 2.2}], "film's_bonds_changed_at_the_end": "none", "lasting_change_in_the_film_eV": -0.22}}}, "doubts": ["Some of these results are doubtful; see the notes after them."], "notes_on_the_results": {"doubts": ["At the lowest site in cell 1, the guest binds to or undoes a flaw of the cell's own (C with 5 bonds, N with 2 bonds), which may hold some of the charge, and may be rarer in a real film.", "In cell 1 a clearly lower chain goes 9.5 Å, so the barrier depends much on the distance that is asked."]}, "run_times": ["further relaxations at one charge, in r²SCAN at the searches' cutoff, in our DFT code, 2 runs (133 atoms): 58 to 64 s each on one H100.", "a stretch of the search for hops, in r²SCAN at the searches' cutoff, in our DFT code, 5 runs (133 atoms): 363 to 1,169 s each on one H100.", "searches for saddles and their ends with a learned potential, and not DFT, 4 runs (133 atoms): 62 to 234 s each on one shared H100.", "saddles from proposed paths, in r²SCAN at the searches' cutoff, in our DFT code, 2 runs (133 atoms): 123 to 249 s each on one H100.", "single points in r²SCAN, with the search for lower states, in our DFT code, 7 runs (132 to 133 atoms): 78 to 386 s each on 8 vCPUs (AMD EPYC 9755).", "single points in r²SCAN, then r²SCAN+rVV10, then PBEsol, with the search for lower states, in our DFT code, 4 runs (133 atoms): 76 to 102 s each on 8 vCPUs (AMD EPYC 9755).", "single points in HSE06, then DD-PBE0, with the search for lower states, in our DFT code, 4 runs (133 atoms): 14 to 22 s each on one H100.", "relaxations of the film with the guest taken out, in r²SCAN at the searches' cutoff, in our DFT code, 2 runs (132 atoms): 204 to 282 s each on 4 vCPUs (AMD EPYC 9755)."]}